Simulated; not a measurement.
{"formula": "Sr2FeSnO6", "space_group": "P4/mmm", "property": "optical response and colour of a metal", "method": {"name": "r²SCAN+U (U = 2.5 eV on Fe)", "program": "dft", "known_error": "In our tests on 21 metals, its reflectance near 633 nm missed the measured one by 4 percentage points in the median, but by 19 to 28 in copper, TiN and AuAl₂, and in an earlier test by 38 in VN."}, "notes": ["The spectrum is that of independent particles, without local fields or spin–orbit coupling. The free electrons' damping isn't calculated, but taken as 0.1 eV. The transitions between bands are smeared by 0.1 eV, and their lifetimes, which would smooth peaks and dips, are left out.", "A reflectance is a flat surface's at normal incidence, and the colour is that of its mirror reflection in daylight. They and ε are means over polarisations. The film is free-standing and has that mean ε, and the sunlight is AM1.5G. The sphere is far smaller than the wavelength, and a value for a range is a mean over photon energy. The dip is the lowest clear local minimum from 390 to 750 nm, and its place is only rough.", "These are the figures of the magnetic order that is given, and can change much with that order. The plasma energy and colour can be far off if the moments are false.", "The lowest plasmon is taken as the first energy at which ε₁ rises through zero with an ε₂ under 2, or under 5 if that zero is sharp. The strongest peak of energy loss can lie far higher.", "The remaining notes are on the crystal's structure and ground state.", "r²SCAN+U can choose the wrong magnetic order, or give one to a crystal that really has none."], "caution": "The crystal's structure or ground state is in some doubt; see the notes after the results.", "values": {"unscreened_plasma_energy_of_free_electrons_eV": 2.39, "least_unscreened_plasma_energy_over_polarisations_eV": 2.14, "polarisation_of_plasmon_and_onset": "along c", "lowest_plasmon_eV": 1.23, "interband_onset_eV": 0.92, "width_of_clear_window_above_plasmon_eV": 0.37, "reflectance_percent": {"450 nm": 17, "550 nm": 13, "633 nm": 12, "650 nm": 12}, "permittivity_at_633_nm": {"ε1": 2.9, "ε2": 1.8}, "dip_in_reflectance": {"wavelength_nm": 600, "reflectance_percent": 12}, "interband_ε2": {"0.5 eV": 0.31, "0.75 eV": 1.5, "1 eV": 3.6, "1.25 eV": 2.8, "1.5 eV": 2.9, "2 eV": 1.7, "3 eV": 4.4, "5 eV": 1.1}, "colour_CIELAB": {"L*": 42, "a*": 4, "b*": -11, "C*": 11}, "sunlight_absorbed_by_an_opaque_piece_percent": 79, "daylight_through_a_10_nm_film_percent": 81, "width_of_hyperbolic_range_eV": 0.0, "absorption_of_a_small_sphere_in_water_um2_per_um3": {"400 to 700 nm": 8.9, "700 to 1350 nm": 12}, "mean_interband_ε2_from_800_to_2500_nm": 2.4}, "structure": {"cell": {"a": 5.595, "c": 3.982}, "sites": [["Sr", "2e", 0, 0.5, 0.5], ["Fe", "1a", 0, 0, 0], ["Sn", "1c", 0.5, 0.5, 0], ["O", "1b", 0, 0, 0.5], ["O", "1d", 0.5, 0.5, 0.5], ["O", "4j", 0.2433, 0.2433, 0]], "relaxed_in": "r²SCAN+U (U = 2.5 eV on Fe)", "starting_structure": "a calculated one from the Alexandria database"}, "ground_state": {"method": "r²SCAN+U", "program": "dft", "energy_above_hull_meV_per_atom": 60, "magnetic_order": "ferromagnetic"}, "notes_on_the_results": {"notes": ["The free electrons' plasma energy is 2.39 eV (2.1 across c and 2.8 along c). The plasmon is given for light polarised along c, where the crystal conducts best. With the transitions between bands, the lowest plasmon lies at 1.23 eV, where that polarisation's ε₁ rises through zero and ε₂, with the free electrons' part, is 1.3. By axis, the lowest plasmons are: none under 8 eV (a zero at 0.69 eV is too damped) across c and 1.23 eV along c.", "Up to 8 eV, the mean ε₂ of the transitions between bands has local peaks of 3.8 at 1.1 eV, 4.8 at 3.5 eV and 2.6 at 6.0 eV. For light polarised along c, the ε₂ of the transitions between bands first reaches 1 at 0.92 eV. It stays under 1 from the plasmon up to 1.61 eV, which is a clear window of 0.37 eV.", "Between 0.5 and 5 eV, a small sphere of it in water absorbs with its most prominent peak at 3.72 eV, where its cross-section for each volume is 41 μm² per μm³ and ε is 0.55 + 4.0i. The sphere's plasmon needs ε₁ near −3.5 and a small ε₂.", "From 0.70 eV to 1.23 eV, ε₁ is negative for one polarisation and positive for another, and that is the widest of several such stretches. But to count as hyperbolic it has to be larger in size than ε₂ in both, and no such range is 0.05 eV wide. Within that stretch it comes nearest at 0.88 eV, where ε is 3.0 + 4.4i across c and −4.4 + 2.0i along c.", "The remaining notes are on the crystal's structure and ground state.", "Another structure of this formula, one from the Materials Project in space group Cmmm, lies 19 meV per atom below the crystal.", "The Fe ions lie on a symmetry axis and, by a rough count from the net moment, may have their d level partly filled, and no run started from a Jahn–Teller distortion that alternates from ion to ion. So r²SCAN+U could have missed a gap that needs such a distortion, or an order of the orbitals or charges.", "The crystal comes out as a metal with its U, which suits insulators: a U favours moments, and an order of charges or orbitals that would open a gap can be missed."]}, "run_times": {"this_property": ["r²SCAN+U single point with independent-particle optics (10 atoms, 896 k-points, 448-point k-mesh for the optics, 102 bands, k·p interpolation between the k-points, spin-polarised): 44 s on 16 vCPUs (AMD EPYC)."]}}